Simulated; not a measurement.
{"formula": "KLi6BiO6", "space_group": "R-3m", "property": "band gap under pressure", "method": {"name": "r²SCAN, from cells of slightly less and more volume with the shape and atoms relaxed, at 0 K", "program": "dft", "known_error": "In our tests of r²SCAN on nine mostly stiff crystals without moments, the gap's dE/d ln V was on average 1.0 eV from the measured one and its dE/dP 7 meV per GPa, though a soft crystal's error per GPa can be many times that."}, "notes": ["The slopes leave out spin–orbit coupling, which can change them.", "The remaining notes are on the crystal's structure and ground state.", "The gap in r²SCAN is typically 20 to 30% too narrow, by our tests."], "structure": {"cell": {"a": 8.399, "c": 7.287}, "sites": [["K", "3a", 0, 0, 0], ["Li", "18g", 0.3448, 0, 0.5], ["Bi", "3b", 0, 0, 0.5], ["O", "18h", 0.1237, 0.8763, 0.6557]], "relaxed_in": "r²SCAN", "starting_structure": "a measured one from the Crystallography Open Database"}, "values": {"gap_slope_with_pressure_meV_per_GPa": 56.3, "gap_slope_with_log_volume_eV": -5.04, "least_direct_gap_slope_with_log_volume_eV": -5.04, "hydrostatic_bulk_modulus_GPa": 89.5}, "ground_state": {"method": "r²SCAN", "program": "dft", "energy_above_hull_meV_per_atom": 0, "band_gap_eV": 2.32, "band_gap_with_spin_orbit_eV": 2.36, "magnetic_order": "none"}, "notes_on_the_results": {"notes": ["With 2% less and more volume (steps of 0.02 in ln V), and the shape and atoms relaxed, the pressure changes by +1.87 and −1.71 GPa, which is a bulk modulus of 89.5 GPa. Each 1% of volume changes a by 0.35% and c by 0.30%.", "The r²SCAN gap changes by +102 meV when squeezed and by −99 meV when stretched, so dE/d ln V is −5.04 eV and dE/dP is 56.3 meV per GPa.", "The gap stays direct, so the least direct gap has nearly the same slope."]}, "run_times": {"this_property": ["r²SCAN relaxation in a fixed cell, 5 runs (14 atoms, 7×7×7 k-mesh): from 5 s (1 step) to 9 s (4 steps) on 16 vCPUs (AMD EPYC), summing to 35 s.", "r²SCAN single point with band energies, 3 runs (14 atoms, 80 k-points, bands at 24 k-points): 7 s each on 4 vCPUs (AMD EPYC), summing to 21 s.", "Together these used 11 vCPU-minutes."]}}